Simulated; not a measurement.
{"material": "amorphous Hf₄₆Si₃₆Zr₁₈ oxide", "family": "amorphous high-κ oxides", "design": {"base": "Hf", "second": "Si", "second_percent": 36, "third": "Zr", "third_percent": 18, "fourth": null, "fourth_percent": 0, "nitrogen": 0}, "nominal_atomic_percent": {"Hf": 15.33, "O": 66.67, "Si": 12.0, "Zr": 6.0}, "method": "One cell of this glass, which learned potentials quenched from the melt and DFT then relaxed. One cell's values scatter about the glass's. Springs kept the hot anions from pairing. So fast a quench leaves more disorder than a real glass has, and the composition may really crystallise or unmix. VASP then calculated the cells in r²SCAN+rVV10 at one k-point, without spin. A cell counts as relaxed if no force is over 0.15 eV/Å. A learned potential proposes how the ions follow a strain or a field, and directions in which it slides are pinned. That can leave one cell's modulus a fifth too high. The moduli are Voigt's averages, an upper bound. Neighbours are counted within 1.32 times the cation's usual distance to its three nearest anions, and their means are over the cations. The mean bond length averages each kind of bond's median. The formation energy is from the elements' crystals and molecules, whose runs had their own cutoff and k-meshes, with no correction. The electrons' responses are plain r²SCAN's. The spectrum is of independent electrons on a finer mesh, with the empty bands raised by HSE06's shift. Tauc's line is fitted where α is 30,000 to 200,000 per cm, and no gap is given where it ends well below the cells' lowest transitions. The index is at 633 nm, from ε∞ in a finite field, with that spectrum's dispersion.", "check_against_measurements": {"summary": "Against measurements on dense films and bulk glasses of oxides and oxynitrides, this method's mean error, and its root-mean-square error in a change, were: density 1% low and 5% (45 cases); Young's modulus 18% low and 21% (29 cases); index 1% high and 3% (34 cases); dielectric constant κ 3% low and 37% (76 cases); Tauc gap 13% low and 23% (31 cases, and 1 with no value). Over amorphous materials of all sorts, they were 1% high and 2% for 50 bond lengths, and 1% high and 13% for 53 coordination numbers. No formation energy or thermal conductivity was compared.", "properties": {"density": {"bar": "met", "least_change_taken_as_resolved": "12%"}, "Young's modulus": {"bar": "missed, with an error in a change of 21% (23% among films), against a bar of 11% and 64% for predicting no change", "least_change_taken_as_resolved": "26%"}, "refractive index": {"bar": "missed, with an error in a change of 4.1% among films, against a bar of 3.5% and 19% for predicting no change", "least_change_taken_as_resolved": "7%"}, "dielectric constant κ": {"bar": "missed, with an error in a change of 37% (45% among films), against a bar of 15% and 90% for predicting no change", "least_change_taken_as_resolved": "57%"}, "Tauc gap": {"bar": "missed, with an error in a change of 23%, against a bar of 9% and 39% for predicting no change", "least_change_taken_as_resolved": "26%"}, "mean bond length": {"bar": "missed, with an error in a change of 2.7% among films, against a bar of 2% and 22% for predicting no change", "least_change_taken_as_resolved": "4%"}, "mean coordination number": {"bar": "missed, with an error in a change of 13% (15% among films), against a bar of 10% and 69% for predicting no change", "least_change_taken_as_resolved": "17%"}}}, "atoms_in_the_cell": {"Hf": 15, "O": 66, "Si": 12, "Zr": 6}, "density_g_per_cm3": 6.109, "youngs_modulus_gpa": 122.632, "mean_coordination": 5.364, "mean_bond_length_angstrom": 1.968, "formation_energy_ev_per_atom": -3.418, "bulk_modulus_gpa": 110.995, "shear_modulus_gpa": 46.597, "failures": [], "structure_from_the_learned_potential": {"cubic_cell_side_angstrom": 10.81, "positions_angstrom": {"Hf": [[1.769, 2.918, 7.106], [5.706, 4.62, 7.138], [9.908, 0.662, 6.548], [5.348, 7.305, 9.615], [5.119, 7.34, 5.566], [2.524, 4.538, 10.8], [7.427, 9.746, 4.607], [8.793, 2.112, 3.476], [8.909, 3.951, 6.492], [1.395, 0.744, 4.047], [8.798, 5.989, 3.844], [8.576, 1.033, 9.618], [5.229, 10.219, 7.943], [2.036, 9.233, 5.836], [1.64, 6.137, 4.647]], "O": [[0.994, 0.102, 6.306], [7.232, 1.499, 0.166], [6.105, 3.78, 0.821], [3.898, 3.692, 6.538], [7.9, 0.894, 5.622], [2.881, 2.311, 10.712], [5.035, 7.613, 3.389], [9.739, 10.584, 8.435], [5.415, 1.01, 6.431], [10.558, 5.693, 8.347], [10.649, 2.852, 6.814], [1.462, 5.028, 6.448], [10.398, 1.424, 4.594], [7.251, 6.189, 2.577], [10.115, 2.134, 10.273], [7.012, 2.25, 2.714], [3.366, 0.061, 5.097], [9.743, 2.868, 1.97], [4.57, 2.368, 4.304], [4.854, 1.574, 1.419], [0.017, 5.525, 3.366], [4.365, 5.361, 10.325], [6.864, 0.611, 8.257], [1.678, 0.076, 10.596], [2.168, 6.436, 0.56], [0.477, 8.795, 0.809], [5.762, 3.676, 8.952], [3.302, 3.869, 1.686], [8.893, 4.339, 10.661], [9.237, 9.642, 5.83], [4.103, 0.288, 9.345], [1.963, 7.136, 2.887], [6.866, 3.126, 6.37], [8.566, 2.084, 7.695], [2.852, 9.564, 1.69], [9.776, 7.074, 10.77], [2.326, 6.717, 8.317], [2.429, 1.463, 2.473], [7.988, 7.625, 4.924], [0.52, 4.454, 0.607], [8.657, 10.801, 3.274], [7.835, 5.119, 7.718], [1.902, 4.243, 8.791], [3.094, 4.816, 4.255], [1.108, 8.875, 8.8], [5.927, 5.594, 5.399], [2.141, 2.524, 5.136], [8.964, 10.096, 0.073], [1.404, 9.585, 4.067], [0.633, 7.694, 5.933], [2.039, 1.492, 8.378], [5.159, 6.582, 7.697], [9.553, 5.794, 5.765], [5.994, 9.085, 6.153], [7.3, 8.84, 2.594], [8.627, 3.901, 4.467], [8.945, 7.835, 8.379], [3.527, 8.186, 10.088], [6.778, 5.894, 10.083], [3.14, 7.445, 5.379], [3.409, 9.055, 7.595], [5.482, 7.592, 0.976], [0.315, 0.029, 2.163], [6.16, 8.944, 9.084], [9.718, 7.63, 2.706], [5.821, 10.789, 4.031]], "Si": [[2.712, 0.979, 9.724], [10.042, 3.39, 0.479], [1.291, 5.552, 7.972], [3.415, 2.269, 1.528], [6.337, 2.228, 1.281], [6.359, 7.516, 2.387], [4.783, 0.828, 4.88], [7.044, 1.569, 6.89], [5.804, 4.547, 10.281], [2.574, 8.252, 8.769], [1.411, 10.125, 1.185], [3.517, 3.431, 4.938]], "Zr": [[0.334, 6.568, 1.58], [8.803, 5.859, 9.427], [9.46, 7.728, 6.425], [9.371, 9.506, 1.981], [3.453, 7.738, 1.628], [10.13, 8.907, 9.664]]}}, "structure_relaxed_by_dft": {"cubic_cell_side_angstrom": 10.787, "positions_angstrom": {"Hf": [[1.784, 2.893, 7.077], [5.696, 4.623, 7.117], [9.887, 0.685, 6.535], [5.336, 7.296, 9.603], [5.109, 7.328, 5.562], [2.519, 4.519, 10.779], [7.414, 9.732, 4.59], [8.778, 2.111, 3.466], [8.91, 3.963, 6.494], [1.383, 0.74, 4.045], [8.775, 5.962, 3.838], [8.546, 1.02, 9.606], [5.239, 10.188, 7.915], [2.024, 9.218, 5.844], [1.623, 6.137, 4.644]], "O": [[1.006, 0.139, 6.282], [7.237, 1.512, 0.193], [6.08, 3.78, 0.837], [3.886, 3.675, 6.517], [7.879, 0.889, 5.619], [2.893, 2.3, 10.68], [5.049, 7.597, 3.402], [9.715, 10.556, 8.406], [5.403, 1.016, 6.419], [10.511, 5.6, 8.328], [10.635, 2.845, 6.789], [1.46, 5.009, 6.43], [10.359, 1.42, 4.588], [7.247, 6.161, 2.553], [10.103, 2.124, 10.223], [6.984, 2.262, 2.742], [3.354, 0.054, 5.091], [9.734, 2.846, 1.953], [4.557, 2.363, 4.281], [4.848, 1.553, 1.418], [0.012, 5.498, 3.352], [4.348, 5.353, 10.301], [6.848, 0.631, 8.256], [1.657, 0.082, 10.576], [2.161, 6.417, 0.559], [0.478, 8.789, 0.808], [5.749, 3.662, 8.932], [3.288, 3.849, 1.692], [8.855, 4.322, 10.639], [9.222, 9.632, 5.797], [4.094, 0.253, 9.327], [1.951, 7.13, 2.886], [6.862, 3.136, 6.359], [8.557, 2.09, 7.682], [2.849, 9.554, 1.697], [9.762, 7.068, 10.757], [2.28, 6.702, 8.317], [2.421, 1.426, 2.451], [7.933, 7.608, 4.92], [0.516, 4.441, 0.593], [8.624, 0.006, 3.257], [7.802, 5.14, 7.696], [1.914, 4.21, 8.77], [3.087, 4.826, 4.241], [1.127, 8.904, 8.735], [5.904, 5.57, 5.372], [2.132, 2.522, 5.095], [8.95, 10.088, 0.069], [1.392, 9.553, 4.068], [0.621, 7.677, 5.922], [2.041, 1.469, 8.35], [5.136, 6.574, 7.677], [9.535, 5.799, 5.751], [5.98, 9.08, 6.15], [7.299, 8.814, 2.579], [8.627, 3.893, 4.475], [8.957, 7.819, 8.374], [3.516, 8.166, 10.071], [6.76, 5.884, 10.068], [3.127, 7.435, 5.368], [3.438, 9.008, 7.568], [5.477, 7.572, 0.973], [0.3, 0.037, 2.176], [6.181, 8.92, 9.062], [9.699, 7.609, 2.719], [5.805, 10.758, 4.017]], "Si": [[2.711, 0.963, 9.7], [10.022, 3.375, 0.46], [1.278, 5.511, 7.959], [3.41, 2.248, 1.523], [6.322, 2.23, 1.302], [6.353, 7.49, 2.378], [4.767, 0.827, 4.864], [7.024, 1.58, 6.879], [5.787, 4.534, 10.266], [2.575, 8.237, 8.745], [1.409, 10.124, 1.2], [3.51, 3.434, 4.909]], "Zr": [[0.337, 6.545, 1.578], [8.771, 5.859, 9.418], [9.421, 7.73, 6.41], [9.344, 9.48, 1.984], [3.441, 7.725, 1.631], [10.135, 8.915, 9.642]]}}, "run_times": ["melt and quench on the learned potential PET-MAD-S 1.6 (with VASP's single points, to correct its pressure), 6 runs (99 to 102 atoms): 6,435 to 7,850 s each on 4 vCPUs (AMD EPYC).", "r²SCAN+rVV10 relaxation in VASP, 6 runs (99 to 102 atoms): 323 to 2,052 s each on 16 vCPUs (AMD EPYC, Intel Xeon).", "r²SCAN response to a field in VASP, 4 runs (99 to 102 atoms): 1,899 to 3,934 s each on 16 vCPUs (AMD EPYC).", "r²SCAN+rVV10 force constants in VASP, 4 runs (99 to 102 atoms): 661 to 867 s each on 16 vCPUs (AMD EPYC).", "r²SCAN+rVV10 elastic constants in VASP, 6 runs (99 to 102 atoms): 770 to 1,209 s each on 16 vCPUs (AMD EPYC, Intel Xeon).", "HSE06 levels in VASP, 4 runs (99 to 102 atoms): 173 to 305 s each on 16 vCPUs (AMD EPYC, Intel Xeon).", "r²SCAN optical spectrum in VASP, 4 runs (99 to 102 atoms): 730 to 966 s each on 16 vCPUs (AMD EPYC)."]}